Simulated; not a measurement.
{"formula": "BiMoO4", "space_group": "Pnc2", "property": "refractive index and optical absorption", "method": {"name": "r²SCAN+U by independent particles, moved to HSE06's gap, without excitons, local fields, phonons or spin–orbit coupling", "program": "dft", "known_error": "We have no test on magnets, and in our tests on 54 other crystals with direct gaps over 1.2 eV, it missed the refractive index measured below the gap by 3% on average."}, "notes": ["Those differ slightly, which adds to the error of any difference between the runs, and can by itself fail a check.", "Spin–orbit coupling, which is left out, may change the gap and this spectrum.", "The onsets share the error of HSE06's gap. In our one test on a magnet of a 4d or 5d metal HSE06's gap was about 2 eV wider than the measured one, and in 44 magnetic insulators of 3d metals it missed by 0.7 eV on average.", "The remaining notes are on the crystal's structure and ground state.", "The gap in r²SCAN+U may be too narrow, but a U on Mo or W can also open a gap in a crystal that is really a metal.", "r²SCAN+U can choose the wrong magnetic order, or give one to a crystal that really has none.", "A U can give moments to a compound with one d electron that really has none, as it does the metal SrVO₃, and VO₂, whose ions really pair."], "caution": "Some of these results are doubtful; see the notes after them.", "values": {"refractive_index_at_long_wavelengths": 2.63, "electronic_permittivity": 6.94, "refractive_index_at_589_nm": 2.73, "refractive_index_at_589_nm_by_polarisation": {"along a": 2.82, "along b": 2.89, "along c": 2.44}, "birefringence_at_long_wavelengths": 0.242, "birefringence_at_589_nm": 0.46, "abbe_number": null, "onset_of_direct_absorption_at_1_per_μm_eV": 1.49, "onset_above_band_gap_eV": 0.17, "onset_of_direct_absorption_at_10_per_μm_eV": 3.04, "direct_absorption_at_589_nm_per_μm": 2.7, "efficiency_of_an_ideal_solar_cell_0.5_μm_thick_by_direct_absorption_percent": 26.9}, "structure": {"cell": {"a": 5.202, "b": 5.437, "c": 5.565}, "sites": [["Bi", "2a", 0, 0, 0], ["Mo", "2b", 0.5, 0, 0.442], ["O", "4c", 0.2126, 0.1602, 0.3287], ["O", "4c", 0.3231, 0.7165, 0.1565]], "relaxed_in": "r²SCAN+U (U = 2.7 eV on Mo)", "starting_structure": "a calculated one from the Alexandria database"}, "ground_state": {"method": "r²SCAN+U", "program": "dft", "energy_above_hull_meV_per_atom": 75, "magnetic_order": "antiferromagnetic"}, "notes_on_the_results": {"notes": ["Every transition is moved up by 0.40 eV, which makes the least direct gap 1.48 eV, as in HSE06. The band gap in HSE06 is 1.32 eV, and without phonons nothing is absorbed between the two.", "The transition across r²SCAN+U's least direct gap is weak: its Kane energy 2|p|²/m is 0.24 eV, as a mean over polarisations (0.00 along a, 0.00 along b and 0.73 along c). The first transition at that point whose mean Kane energy is 1 eV or more lies 2.76 eV higher.", "Some polarisation reaches 1 per μm at 1.48 eV, and at 1.77 eV all of them do, a spread of 0.29 eV. By axis, it is first reached at 1.62 eV along a, 1.77 eV along b and 1.48 eV along c.", "Up to 8 eV, the mean ε₂, smoothed, has peaks of 1.6 at 1.8 eV and 7.9 at 5.0 eV.", "Light of 589 nm lies above the direct gap, so the index there is the real part of a complex one, which we haven't tested and which can change fast with the wavelength. The mean index rises by 0.1589 from 656 to 486 nm, for an Abbe number of 10.9, which doesn't count, since the crystal absorbs at or near those wavelengths.", "Sunlight (AM1.5G) offers 35.5 mA/cm² above the band gap of 1.32 eV, of which a film 500 nm thick on a mirror, with no reflection at its front, absorbs 28.7 by direct transitions. With only the radiative loss of a perfect absorber with that gap, a film's efficiency would be 26.9%.", "In a magnet one shift for all transitions is crude, and those within an ion's own shell, which colour many such crystals, are missing. Its magnetic order, with its orbitals, has less symmetry than the given structure, and so adds to any difference between polarisations. Domains, or warmth, would average that part out. With Bi, spin–orbit coupling could lower the edge by anything from almost nothing to about 1.2 eV, depending on which states form it. If p, d or f levels of Bi form a band edge, spin–orbit coupling mixes them, which can brighten a weak or forbidden transition, though not one that parity forbids, and can shrink the spread between polarisations.", "The order of its spins splits polarisations that the given structure makes alike, so the spread of the onsets is unsure, and the birefringence may owe something to that order.", "HSE06 can hold up moments and open a false gap in a compound of a 4d or 5d metal that is really a metal, as many ruthenates and molybdates are.", "The remaining notes are on the crystal's structure and ground state.", "In its magnetic order, a distortion strains the crystal by up to 0.2% and shifts atoms by up to 0.01 Å, which is averaged out in the structure that is given."]}, "run_times": {"this_property": ["HSE06 single point with band energies (24 atoms, 24 k-points, bands at 8 k-points, spin-polarised): 2.5 min on 16 vCPUs (AMD EPYC).", "PBEsol+U single point, 2 runs (24 atoms, 8 k-points, spin-polarised): 9 to 10 s each on 4 vCPUs (AMD EPYC).", "PBEsol+U search for the lowest filling of the orbitals (24 atoms, 8 k-points, spin-polarised, light settings): 57 s on 4 vCPUs (AMD EPYC).", "HSE06 single point with band energies (24 atoms, 24 k-points, bands at 8 k-points, spin-polarised): 8.5 min on 16 vCPUs (AMD EPYC).", "r²SCAN+U single point with independent-particle optics, 2 runs (24 atoms, 128 k-points, spin-polarised): 76 s (1 k-point for the optics, 51 empty bands) and 28 min (89 empty bands) on 16 vCPUs (AMD EPYC).", "Together these used 11 vCPU-hours."]}}